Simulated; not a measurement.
{"formula": "InRuO4", "space_group": "P2/c", "property": "infrared spectrum", "method": {"name": "r²SCAN, from the harmonic vibrations at Γ and the Born charges, with those charges from Berry phases, and with the electronic permittivity in HSE06", "program": "dft", "known_error": "In our tests of r²SCAN on 200 measured infrared and Raman lines of 41 crystals, half of the frequencies were within 1.6% and nine in ten within 7%, soft ones worst, but no intensity was compared with a measurement; none of those tests was on a magnet."}, "notes": ["In our tests HSE06's electronic permittivity was 5% below the measured one in MnO, and 7 to 25% below PBEsol+U's in four oxides.", "By symmetry, the optical modes are 8Ag + 10Bg, seen in Raman spectra alone; and 7Au + 8Bu, seen in infrared spectra alone.", "Only a few kinds of bond are examined in naming a mode's motion, so it may also stretch others.", "The lines are at their harmonic, transverse frequencies. Stability away from Γ wasn't calculated. Intensities are areas, averaged over directions and for a mole of the formula as it's written. A relative one has the largest as 100, and is null where symmetry forbids the line. Brackets give the direction of the field that is absorbed. Only the main shares of the kinetic energy are given.", "The remaining notes are on the crystal's structure and ground state.", "r²SCAN can choose the wrong magnetic order, or give one to a crystal that really has none."], "caution": "Some of these results are doubtful; see the notes after them.", "structure": {"cell": {"a": 4.688, "b": 5.74, "c": 5.197, "beta": 92.83}, "sites": [["In", "2e", 0, 0.1725, 0.25], ["Ru", "2f", 0.5, 0.6535, 0.25], ["O", "4g", 0.2465, 0.1241, 0.6017], ["O", "4g", 0.2838, 0.3986, 0.0581]], "relaxed_in": "r²SCAN", "starting_structure": "a calculated one from the Open Quantum Materials Database"}, "values": {"infrared_active_lines": 15, "strongest_line_cm-1": 596, "its_intensity_km_per_mol": 1676, "total_intensity_km_per_mol": 7651, "highest_polar_longitudinal_frequency_cm-1": 766, "lines": [{"frequency_cm-1": 125, "symmetry": "Bg", "relative_intensity": null, "raman_active": true, "kinetic_energy": "In 85%"}, {"frequency_cm-1": 139, "symmetry": "Ag", "relative_intensity": null, "raman_active": true, "kinetic_energy": "In 80%, Ru 15%"}, {"frequency_cm-1": 145, "symmetry": "Bg", "relative_intensity": null, "raman_active": true, "kinetic_energy": "In 58%, O 26%, Ru 16%"}, {"frequency_cm-1": 148, "symmetry": "Bu (⊥ b)", "relative_intensity": 8, "raman_active": false, "kinetic_energy": "O 52%, In 35%"}, {"frequency_cm-1": 187, "symmetry": "Au (∥ b)", "relative_intensity": 17, "raman_active": false, "kinetic_energy": "In 56%, Ru 22%, O 22%"}, {"frequency_cm-1": 190, "symmetry": "Bu (⊥ b)", "relative_intensity": 15, "raman_active": false, "kinetic_energy": "In 50%, O 28%, Ru 22%"}, {"frequency_cm-1": 206, "symmetry": "Bg", "relative_intensity": null, "raman_active": true, "kinetic_energy": "O 39%, In 33%, Ru 28%"}, {"frequency_cm-1": 228, "symmetry": "Bg", "relative_intensity": null, "raman_active": true, "kinetic_energy": "Ru 60%, O 39%"}, {"frequency_cm-1": 242, "symmetry": "Bu (⊥ b)", "relative_intensity": 5, "raman_active": false, "kinetic_energy": "O 74%, Ru 20%"}, {"frequency_cm-1": 260, "symmetry": "Ag", "relative_intensity": null, "raman_active": true, "kinetic_energy": "Ru 57%, O 27%, In 16%"}, {"frequency_cm-1": 291, "symmetry": "Au (∥ b)", "relative_intensity": 1, "raman_active": false, "kinetic_energy": "O 99%"}, {"frequency_cm-1": 297, "symmetry": "Ag", "relative_intensity": null, "raman_active": true, "kinetic_energy": "O 88%"}, {"frequency_cm-1": 306, "symmetry": "Bg", "relative_intensity": null, "raman_active": true, "kinetic_energy": "O 95%"}, {"frequency_cm-1": 315, "symmetry": "Bu (⊥ b)", "relative_intensity": 4, "raman_active": false, "kinetic_energy": "O 48%, Ru 34%, In 18%"}, {"frequency_cm-1": 336, "symmetry": "Au (∥ b)", "relative_intensity": 10, "raman_active": false, "kinetic_energy": "O 78%, Ru 22%"}, {"frequency_cm-1": 343, "symmetry": "Bg", "relative_intensity": null, "raman_active": true, "kinetic_energy": "Ru 69%, In 17%"}, {"frequency_cm-1": 372, "symmetry": "Ag", "relative_intensity": null, "raman_active": true, "kinetic_energy": "O 95%"}, {"frequency_cm-1": 395, "symmetry": "Bu (⊥ b)", "relative_intensity": 70, "raman_active": false, "kinetic_energy": "O 86%"}, {"frequency_cm-1": 434, "symmetry": "Ag", "relative_intensity": null, "raman_active": true, "kinetic_energy": "O 95%"}, {"frequency_cm-1": 451, "symmetry": "Bg", "relative_intensity": null, "raman_active": true, "kinetic_energy": "O 91%"}, {"frequency_cm-1": 477, "symmetry": "Au (∥ b)", "relative_intensity": 24, "raman_active": false, "kinetic_energy": "O 94%"}, {"frequency_cm-1": 477, "symmetry": "Bg", "relative_intensity": null, "raman_active": true, "kinetic_energy": "O 99%", "motion": "stretches Ru–O"}, {"frequency_cm-1": 478, "symmetry": "Bu (⊥ b)", "relative_intensity": 79, "raman_active": false, "kinetic_energy": "O 88%", "motion": "stretches Ru–O"}, {"frequency_cm-1": 507, "symmetry": "Ag", "relative_intensity": null, "raman_active": true, "kinetic_energy": "O 99%", "motion": "stretches Ru–O"}, {"frequency_cm-1": 529, "symmetry": "Bu (⊥ b)", "relative_intensity": 26, "raman_active": false, "kinetic_energy": "O 93%", "motion": "stretches Ru–O"}, {"frequency_cm-1": 535, "symmetry": "Au (∥ b)", "relative_intensity": 85, "raman_active": false, "kinetic_energy": "O 86%", "motion": "stretches Ru–O"}, {"frequency_cm-1": 581, "symmetry": "Au (∥ b)", "relative_intensity": 0, "raman_active": false, "kinetic_energy": "O 99%", "motion": "stretches Ru–O"}, {"frequency_cm-1": 595, "symmetry": "Bg", "relative_intensity": null, "raman_active": true, "kinetic_energy": "O 97%", "motion": "stretches Ru–O"}, {"frequency_cm-1": 596, "symmetry": "Bu (⊥ b)", "relative_intensity": 100, "raman_active": false, "kinetic_energy": "O 85%, Ru 15%", "motion": "stretches Ru–O"}, {"frequency_cm-1": 629, "symmetry": "Ag", "relative_intensity": null, "raman_active": true, "kinetic_energy": "O 97%", "motion": "stretches Ru–O"}, {"frequency_cm-1": 662, "symmetry": "Bg", "relative_intensity": null, "raman_active": true, "kinetic_energy": "O 91%", "motion": "stretches Ru–O"}, {"frequency_cm-1": 666, "symmetry": "Au (∥ b)", "relative_intensity": 12, "raman_active": false, "kinetic_energy": "O 100%", "motion": "stretches Ru–O"}, {"frequency_cm-1": 761, "symmetry": "Ag", "relative_intensity": null, "raman_active": true, "kinetic_energy": "O 97%", "motion": "stretches Ru–O"}]}, "ground_state": {"method": "r²SCAN", "program": "dft", "energy_above_hull_meV_per_atom": 0, "magnetic_order": "antiferromagnetic"}, "notes_on_the_results": {"notes": ["The second strongest line, at 535 cm⁻¹, is 85% as strong as the strongest, so a small error could make them change places.", "The Born charges, as means over directions and each element's atoms, are 4.36 for In, 5.75 for Ru and −2.53 for O. A line's dipole needn't follow from the mean Born charges, since their principal values run from 4.42 to 7.18 for Ru and from −4.82 to −1.02 for O.", "The remaining notes are on the crystal's structure and ground state.", "Without a U, the gap in r²SCAN of a compound with moments on an open d shell can be several times too narrow.", "The ground state leaves out spin–orbit coupling, which is strong on Ru, and can change or remove the moments, and with them the order and any gap."]}, "run_times": {"this_property": ["r²SCAN finite-difference Γ-point phonons with their ground state (12 atoms, 160 k-points, spin-polarised): 5.9 min on 16 vCPUs (Intel Xeon).", "r²SCAN single point with Berry-phase polarisation, 19 runs (12 atoms, 392 k-points, spin-polarised): 14 to 53 s each on 16 vCPUs, summing to 9.7 min.", "HSE06 single point (12 atoms, 60 k-points, spin-polarised): 68 s on 16 vCPUs (Intel Xeon).", "HSE06 DFPT permittivity and Born charges with their ground state (12 atoms, 60 k-points, further k-points of its own for the field's response, spin-polarised): 3.0 min on 32 vCPUs (AMD EPYC).", "Together these used 6.1 vCPU-hours."]}}